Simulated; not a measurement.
{"formula": "Fe14IrGa", "space_group": "Cmmm", "property": "relaxed structure and formation energy", "method": {"name": "r²SCAN", "program": "dft", "known_error": "On magnetic metals in our tests, it missed measured formation enthalpies by 0.08 eV per atom and volumes by 2% on average. Its competing phases and elements may have used any of our builds. Put on one zero, their energies agreed within 0.13 meV per atom in nine of ten, but about one magnetic run in fifty ended in another state."}, "notes": ["A learned potential took the relaxation's first steps, and DFT finished it. No distortion of lower symmetry was looked for, except any that an order of spins or orbitals brings, so the crystal may be unstable against one.", "The values with spin–orbit coupling rest on a further run, with no atom moved and the spins started along c. All the others leave it out.", "The hull is built from a list of measured and predicted phases of these elements, in the same method. Most of those were relaxed by a learned potential and then loosely by DFT, which in a few left the potential's cell as it was.", "In our tests the cohesive energies of 22 transition metals missed by 0.4 eV per atom on average, and a compound carries its elements' errors in proportion.", "The states at the Fermi level are averaged over about 0.1 eV.", "A label such as Fe1 counts that element's sites, in the structure's order.", "The formation energy is relative to ferromagnetic bcc Fe, fcc Ir and α-Ga.", "Our list of phases has no other structure of this formula, so none was compared.", "r²SCAN puts the magnetic metals Cr, Fe and Co too low in energy beside many of their compounds, so one that has been made can seem unstable, most of all where that element is among its competing phases. In our tests, the formation energies of CoSb, Co₂P, Zr₂Co, HfCo₂, FeGe, FeSi and Cr₃Si lay about 0.1 to 0.2 eV per atom above measured ones, but those of Pt's alloys with Cr or Fe (CrPt₃, FePt, FePt₃ and Fe₃Pt) lay about as far below.", "The magnetic orders were compared without spin–orbit coupling, which is strong on Ir, and can change which is lowest.", "r²SCAN can give a metal moments that are too large, or that the real one lacks, and can choose the wrong order."], "structure": {"cell": {"a": 5.816, "b": 8.198, "c": 8.131}, "sites": [["Fe", "2a", 0, 0, 0], ["Fe", "2b", 0.5, 0, 0], ["Fe", "4e", 0.25, 0.25, 0], ["Fe", "4f", 0.25, 0.25, 0.5], ["Fe", "8n", 0, 0.2482, 0.2494], ["Fe", "8o", 0.2506, 0, 0.2424], ["Ir", "2c", 0.5, 0, 0.5], ["Ga", "2d", 0, 0, 0.5]], "relaxed_in": "r²SCAN", "before_relaxation": {"source": "a calculated one from the Alexandria database", "space_group": "Cmmm", "cell": {"a": 5.813, "b": 8.144, "c": 8.113}, "sites": [["Fe", "2a", 0, 0, 0], ["Fe", "2b", 0.5, 0, 0], ["Fe", "4e", 0.25, 0.25, 0], ["Fe", "4f", 0.25, 0.25, 0.5], ["Fe", "8n", 0, 0.2482, 0.2496], ["Fe", "8o", 0.2493, 0, 0.2415], ["Ir", "2c", 0.5, 0, 0.5], ["Ga", "2d", 0, 0, 0.5]]}}, "values": {"formation_energy_eV_per_atom": -0.069, "energy_above_hull_meV_per_atom": 12, "cohesive_energy_eV_per_atom": 4.77, "band_gap_eV": 0.0, "states_at_fermi_level_per_eV_per_atom": 0.5, "unenhanced_sommerfeld_coefficient_mJ_per_K2_per_mol_of_atoms": 1.18, "density_g_per_cm3": 8.94, "volume_Å3_per_atom": 12.12, "magnetic_order": "ferromagnetic", "kind_of_order_is_decided_in_this_method": true, "net_moment_μB_per_formula_unit": 38.16, "formation_energy_with_spin_orbit_eV_per_atom": -0.069, "band_gap_with_spin_orbit_eV": 0.0, "states_at_fermi_level_with_spin_orbit_per_eV_per_atom": 0.51, "dimensions_of_bonding": 3, "is_polar": false, "nearest_neighbours_Å": {"Fe–Fe": 2.45, "Fe–Ga": 2.51, "Fe–Ir": 2.51}, "neighbours": {"Fe1, Fe2 and Fe3": "14 Fe (8 at 2.45 to 2.51 and 6 at 2.84 to 2.91 Å)", "Fe4": "10 Fe (4 at 2.50, 2 at 2.91 and 4 at 2.93 Å), 2 Ga at 2.51 Å and 2 Ir at 2.51 Å", "Fe5": "12 Fe (8 at 2.50 to 2.52 and 4 at 2.87 to 2.91 Å), 1 Ga at 2.88 Å and 1 Ir at 2.90 Å", "Fe6": "12 Fe (6 at 2.45 to 2.52 and 6 at 2.84 to 2.93 Å), 1 Ir at 2.55 Å and 1 Ga at 2.55 Å", "Ir": "12 Fe (4 at 2.51, 4 at 2.55 and 4 at 2.90 Å) and 2 Ga at 2.91 Å", "Ga": "12 Fe (4 at 2.51, 4 at 2.55 and 4 at 2.88 Å) and 2 Ir at 2.91 Å"}, "lowest_mixture_of_other_formulas": [{"formula": "Fe5Ga", "space_group": "C2/m", "share_of_atoms": 0.375, "formation_energy_eV_per_atom": -0.09, "structure_is_by_analogy": true}, {"formula": "Fe7Ir", "space_group": "Im-3m", "share_of_atoms": 0.375, "formation_energy_eV_per_atom": -0.096, "structure_is_by_analogy": true}, {"formula": "Fe15Ir", "space_group": "Pm-3m", "share_of_atoms": 0.25, "formation_energy_eV_per_atom": -0.048, "structure_is_by_analogy": true}], "energy_above_that_mixture_meV_per_atom": 12}, "run_times": {"relaxation_and_ground_state": ["The learned potential PET-OMat, first guess at the structure, which DFT may not use (16 atoms): 8 s on 4 vCPUs (Intel Xeon).", "r²SCAN single point, 2 runs (16 atoms): 18 s (48 k-points, spin-polarised) and 20 s (240 k-points, light settings) on 4 vCPUs (AMD EPYC).", "r²SCAN single point, 38 runs (spin-polarised): from 9 s to 3.7 min (both of those: 16 atoms, 240 k-points, light settings) on 16 vCPUs, summing to 23 min.", "r²SCAN relaxation, 4 runs (spin-polarised): from 28 s (16 atoms, 240 k-points, 7 steps) to 3.5 min (32 atoms, 120 k-points, 7 steps) on 16 vCPUs, summing to 7.5 min.", "r²SCAN single point with band energies (16 atoms, 1,024 k-points, bands at 193 k-points, spin-polarised): 85 s on 16 vCPUs (AMD EPYC).", "r²SCAN single point with density of states (16 atoms, 108 k-points, 864-point k-mesh for the density of states, spin-polarised): 27 s on 16 vCPUs (AMD EPYC).", "r²SCAN+SOC single point with density of states (16 atoms, 108 k-points, 864-point k-mesh for the density of states): 77 s on 16 vCPUs (AMD EPYC).", "Together these used 9.1 vCPU-hours."]}}